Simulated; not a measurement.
{"material": "amorphous SiO₂/largely crystalline HfO₂ with an oxide layer of 50% B and 50% Ra", "family": "dipole layers between amorphous silica and largely crystalline hafnia", "design": {"dopant": "Ra", "codopant": "B", "share": 50}, "added_cations_1e14_per_cm2": {"B": 3.63, "Ra": 3.63}, "method": "Learned potentials made this structure. NEP89 quenched the two films, and PET-MAD relaxed them, and then, with every mass set to 25 u, melted the middle of the stack at 5000 K, held it at 3200 K for 4.5 ps, cooled it to 1400 K in 9 ps and then to 100 K, and relaxed it. r²SCAN at 500 eV (PAW, Γ point, dipole correction) then relaxed it for up to 12 steps, towards 0.12 eV/Å. Atoms tagged 0 stayed where the potentials put them, and those tagged 2 moved as one body. The undoped stacks' and crystalline oxides' values were calculated beforehand in the DFT code, with the same PAW files. A threshold shift is the vacuum step of a blank, which is the same stack with a layer of HfO₂, less this stack's.", "check_against_measurements": "This method missed its check: for six elements, differences between mean shifts were 0.32 V off, where 0.25 was allowed and predicting no change gives 0.44. That supports a large change's direction, and not its size. The other quantities are unchecked. No measured shift was compared for B. No measured shift was compared for Ra.", "limits": "There is no silicon channel, gate metal or fixed charge, and the layer was put at the interface by hand. The potentials have no explicit long-range electrostatics. PET-MAD's energies favour large dipoles more than r²SCAN's do, so it probably exaggerates differences between layers. The slab's free faces can set its gap. The melt's height is fixed by an assumed volume for each oxide, which the added thickness mostly repeats.", "note": "This is one small glass. Its step scatters from glass to glass by 0.6 to 1.2 V, depending on the layer, so only the mean of many is a prediction. A state's shares are as the DFT code divides it among the atoms, and another division would give other shares.", "zero_of_the_shifts": "The blank only adds HfO₂ to HfO₂, which should shift nothing, yet its vacuum step lies 0.26 ± 0.05 V from that of the stack with no layer, for an unknown cause. So the zero of these shifts is unsure by about that much, and those from the blank were mostly more negative than the measured ones.", "threshold_shift_of_all_cells_V": {"mean": -0.933, "standard_error": 0.08, "cells": 128, "mean_from_the_stack_with_no_layer": -0.669}, "r2SCAN": {"vacuum_step_hafnia_less_silica_eV": -0.781, "slab_gap_eV": 4.186, "highest_filled_state_shares": {"O": 0.92, "Si": 0.01, "Hf": 0.02, "B": 0.03, "Ra": 0.02}, "lowest_empty_state_shares": {"O": 0.56, "Si": 0.05, "Hf": 0.18, "B": 0.08, "Ra": 0.14}, "threshold_shift_V": -0.879, "largest_force_left_eV_per_angstrom": 0.435, "dopants": {"B": {"effective_coordination_number": 2.68, "oxygen_bond_angstrom": 1.346, "share_of_its_oxygens_on_Si": 0.18, "share_of_its_oxygens_on_Hf": 0.64}, "Ra": {"effective_coordination_number": 6.2, "oxygen_bond_angstrom": 2.804, "share_of_its_oxygens_on_Si": 0.28, "share_of_its_oxygens_on_Hf": 0.68}}, "Si_O_Si_bridges": 46, "oxygens_on_one_Si": 4, "O_O_bonds": 0}, "structure_from_the_learned_potentials": {"cell_angstrom": [10.5, 10.5, 29.0], "elements": "O O O O O O Si O O O O Si O Si O O O O O O Si Si O O O Si O O Si Si O O Si O O O Si Si O O O Si O Si O Si O O O O O Si Si Si O O Si Si O Si O Si O Si O O O Si O O O Si O Hf Hf O O Hf O Hf Hf O O Hf O O Hf O O O O O Hf Hf Hf O O O O O O Hf O Hf O O O Hf O Hf O Hf Hf Hf O O Hf O O O O O O Hf O O O O O O O O Hf O O O Hf Hf O O Hf Hf O O B Ra Ra Ra O O O B B O O O O O O Ra B O", "tags": "011100101001001010101011100101000010110010110100011001110010010011011101122211221122222221111111222122221222111221111121211112221121122121222111111111111111111111", "positions_angstrom": [[5.513, 0.102, 5.387], [9.784, 0.512, 9.628], [10.281, 6.304, 12.092], [6.102, 6.836, 10.239], [1.048, 9.253, 6.151], [4.401, 6.578, 8.276], [4.293, 3.711, 9.479], [0.268, 1.223, 5.346], [6.218, 1.69, 12.359], [9.171, 1.807, 7.332], [7.974, 6.078, 5.218], [5.603, 3.126, 11.887], [6.774, 4.021, 6.196], [9.333, 6.546, 7.96], [8.369, 0.633, 11.767], [2.059, 8.61, 8.464], [9.697, 8.845, 11.206], [5.366, 3.629, 8.278], [9.526, 6.756, 9.574], [2.837, 3.448, 8.838], [5.106, 7.658, 9.241], [8.251, 4.642, 5.997], [3.906, 4.916, 10.564], [9.236, 4.752, 20.208], [4.381, 3.666, 12.864], [6.03, 10.327, 8.401], [4.247, 4.987, 6.233], [6.401, 0.183, 9.976], [10.263, 1.562, 8.485], [2.415, 8.705, 10.015], [8.074, 7.434, 7.405], [4.642, 2.486, 5.979], [9.298, 1.867, 5.712], [9.106, 3.44, 5.275], [0.28, 0.685, 12.166], [2.879, 0.58, 5.886], [6.756, 0.322, 11.577], [0.651, 4.903, 12.099], [4.71, 0.629, 7.861], [7.489, 8.835, 5.291], [1.372, 7.675, 16.8], [4.408, 0.924, 6.271], [1.438, 7.607, 10.699], [1.962, 0.826, 11.773], [7.22, 0.104, 7.348], [3.682, 5.02, 12.191], [5.75, 8.758, 8.164], [9.016, 5.047, 7.386], [2.831, 7.26, 6.33], [1.983, 2.247, 10.975], [2.087, 10.153, 10.642], [1.318, 0.357, 6.267], [1.547, 7.996, 7.057], [1.56, 3.316, 9.844], [2.179, 5.188, 12.772], [1.094, 4.679, 10.562], [7.268, 7.373, 5.972], [4.265, 6.544, 6.654], [6.438, 9.445, 12.329], [5.257, 3.793, 6.665], [1.049, 0.831, 7.804], [6.152, 6.177, 11.734], [5.643, 7.14, 6.011], [7.098, 10.354, 5.736], [4.95, 2.641, 10.492], [3.992, 8.376, 10.192], [0.276, 7.023, 7.34], [9.703, 10.456, 11.125], [4.695, 6.244, 12.548], [0.198, 2.958, 9.088], [8.124, 0.929, 5.074], [10.337, 7.373, 10.849], [0.68, 1.835, 14.972], [0.501, 1.953, 23.495], [0.502, 7.208, 23.493], [5.754, 3.106, 23.917], [10.419, 3.773, 12.941], [5.804, 3.5, 18.614], [9.256, 8.357, 23.918], [9.253, 9.792, 22.39], [0.639, 0.723, 19.793], [2.322, 9.981, 20.217], [2.247, 8.355, 23.92], [7.501, 7.209, 23.498], [7.501, 0.703, 21.909], [4.001, 0.703, 21.907], [2.252, 4.542, 22.397], [5.752, 8.357, 23.926], [9.252, 5.915, 23.867], [5.735, 4.794, 20.174], [4.059, 2.356, 18.209], [2.963, 7.013, 15.117], [5.702, 8.771, 18.668], [2.396, 8.913, 18.269], [7.41, 0.783, 19.772], [6.616, 8.492, 14.549], [7.505, 3.43, 22.102], [4.002, 5.954, 21.912], [0.505, 5.946, 21.914], [5.756, 2.077, 20.051], [0.503, 3.42, 22.104], [4.001, 7.205, 23.498], [5.749, 0.665, 23.864], [2.251, 9.79, 22.388], [7.866, 3.033, 14.423], [0.502, 8.67, 22.095], [2.254, 5.913, 23.868], [5.753, 4.546, 22.392], [4.132, 7.554, 18.102], [4.044, 0.952, 19.802], [0.834, 10.208, 18.077], [5.751, 9.794, 22.394], [9.256, 4.544, 22.396], [7.508, 6.302, 19.632], [2.095, 7.327, 19.602], [5.738, 7.329, 20.115], [2.289, 3.491, 18.666], [5.744, 10.037, 20.312], [2.25, 3.102, 23.925], [6.51, 4.53, 11.708], [4.002, 3.428, 22.107], [9.3, 7.278, 19.558], [2.271, 4.823, 20.254], [3.97, 6.203, 19.724], [0.19, 2.491, 18.998], [9.251, 0.663, 23.862], [4.003, 8.677, 22.109], [0.501, 0.696, 21.91], [9.862, 3.132, 16.455], [9.254, 10.469, 20.17], [7.501, 5.956, 21.914], [2.343, 2.026, 20.043], [9.559, 1.823, 13.778], [9.252, 3.105, 23.922], [5.75, 5.915, 23.866], [1.764, 2.964, 16.702], [7.502, 1.959, 23.491], [0.424, 6.201, 19.831], [7.501, 8.677, 22.107], [2.25, 0.66, 23.86], [4.001, 1.955, 23.493], [9.266, 3.74, 18.378], [4.087, 10.124, 18.279], [0.547, 5.013, 18.191], [7.048, 3.094, 15.381], [5.478, 6.502, 15.734], [9.053, 9.342, 16.71], [3.639, 1.078, 15.397], [8.87, 0.346, 14.608], [7.058, 7.503, 17.91], [7.778, 2.393, 18.616], [6.727, 8.399, 13.241], [2.441, 7.976, 15.908], [6.16, 3.22, 16.27], [2.952, 9.22, 16.144], [7.085, 7.127, 12.65], [2.885, 0.739, 13.012], [3.988, 4.819, 18.235], [7.466, 4.875, 18.157], [0.989, 5.428, 15.454], [0.574, 2.579, 16.113], [7.057, 10.238, 18.119]]}, "structure_after_r2SCAN": {"cell_angstrom": [10.5, 10.5, 29.0], "elements": "O O O O O O Si O O O O Si O Si O O O O O O Si Si O O O Si O O Si Si O O Si O O O Si Si O O O Si O Si O Si O O O O O Si Si Si O O Si Si O Si O Si O Si O O O Si O O O Si O Hf Hf O O Hf O Hf Hf O O Hf O O Hf O O O O O Hf Hf Hf O O O O O O Hf O Hf O O O Hf O Hf O Hf Hf Hf O O Hf O O O O O O Hf O O O O O O O O Hf O O O Hf Hf O O Hf Hf O O B Ra Ra Ra O O O B B O O O O O O Ra B O", "tags": "011100101001001010101011100101000010110010110100011001110010010011011101122211221122222221111111222122221222111221111121211112221121122121222111111111111111111111", "positions_angstrom": [[5.513, 0.102, 5.387], [9.806, 0.547, 9.649], [10.334, 6.359, 12.063], [6.126, 6.826, 10.185], [1.048, 9.253, 6.151], [4.401, 6.578, 8.276], [4.291, 3.695, 9.473], [0.268, 1.223, 5.346], [6.218, 1.665, 12.34], [9.171, 1.807, 7.332], [7.974, 6.078, 5.218], [5.629, 3.095, 11.839], [6.774, 4.021, 6.196], [9.333, 6.546, 7.96], [8.366, 0.63, 11.73], [2.059, 8.61, 8.464], [9.723, 8.896, 11.222], [5.366, 3.629, 8.278], [9.532, 6.801, 9.566], [2.837, 3.448, 8.838], [5.105, 7.663, 9.236], [8.251, 4.642, 5.997], [3.946, 4.923, 10.529], [9.514, 5.119, 19.758], [4.427, 3.67, 12.826], [6.03, 10.327, 8.401], [4.247, 4.987, 6.233], [6.39, 0.186, 9.96], [10.263, 1.562, 8.485], [2.432, 8.749, 10.006], [8.074, 7.434, 7.405], [4.642, 2.486, 5.979], [9.298, 1.867, 5.712], [9.106, 3.44, 5.275], [0.343, 0.725, 12.179], [2.879, 0.58, 5.886], [6.79, 0.3, 11.56], [0.734, 4.976, 11.976], [4.71, 0.629, 7.861], [7.489, 8.835, 5.291], [1.486, 8.15, 16.43], [4.408, 0.924, 6.271], [1.454, 7.661, 10.697], [1.988, 0.86, 11.716], [7.22, 0.104, 7.348], [3.748, 5.034, 12.154], [5.75, 8.758, 8.164], [9.016, 5.047, 7.386], [2.831, 7.26, 6.33], [1.953, 2.317, 10.967], [2.084, 10.22, 10.538], [1.318, 0.357, 6.267], [1.547, 7.996, 7.057], [1.544, 3.347, 9.809], [2.238, 5.235, 12.677], [1.122, 4.772, 10.431], [7.268, 7.373, 5.972], [4.265, 6.544, 6.654], [6.515, 9.375, 12.253], [5.257, 3.793, 6.665], [1.049, 0.831, 7.804], [6.222, 6.143, 11.664], [5.643, 7.14, 6.011], [7.098, 10.354, 5.736], [4.936, 2.608, 10.467], [4.003, 8.391, 10.187], [0.276, 7.023, 7.34], [9.738, 10.524, 11.173], [4.789, 6.234, 12.51], [0.194, 2.982, 9.039], [8.124, 0.929, 5.074], [10.353, 7.443, 10.832], [1.132, 1.904, 14.852], [0.779, 2.393, 23.053], [0.78, 7.648, 23.052], [6.032, 3.546, 23.475], [10.493, 3.846, 12.783], [6.078, 3.913, 18.194], [9.533, 8.797, 23.476], [9.53, 10.233, 21.948], [0.914, 1.146, 19.334], [2.606, 10.417, 19.789], [2.524, 8.795, 23.478], [7.779, 7.649, 23.057], [7.779, 1.143, 21.467], [4.279, 1.143, 21.465], [2.53, 4.982, 21.955], [6.03, 8.797, 23.484], [9.53, 6.355, 23.425], [6.045, 5.231, 19.739], [4.316, 2.785, 17.801], [2.935, 7.24, 14.736], [5.957, 9.188, 18.277], [2.643, 9.317, 17.823], [7.692, 1.191, 19.311], [7.263, 8.498, 14.406], [7.783, 3.87, 21.66], [4.28, 6.395, 21.47], [0.783, 6.386, 21.472], [6.034, 2.488, 19.608], [0.781, 3.86, 21.663], [4.279, 7.646, 23.056], [6.027, 1.105, 23.422], [2.528, 10.23, 21.946], [7.969, 3.39, 14.2], [0.779, 9.11, 21.653], [2.532, 6.353, 23.426], [6.031, 4.986, 21.951], [4.385, 7.961, 17.747], [4.3, 1.374, 19.358], [1.132, 10.646, 17.65], [6.029, 10.234, 21.952], [9.533, 4.984, 21.954], [7.748, 6.708, 19.189], [2.333, 7.752, 19.185], [6.002, 7.766, 19.747], [2.583, 3.93, 18.205], [6.005, 10.474, 19.886], [2.528, 3.542, 23.483], [6.544, 4.492, 11.612], [4.28, 3.868, 21.666], [9.552, 7.674, 19.113], [2.526, 5.25, 19.799], [4.227, 6.64, 19.317], [0.481, 2.886, 18.448], [9.528, 1.103, 23.42], [4.28, 9.117, 21.667], [0.779, 1.136, 21.468], [10.188, 3.428, 15.831], [9.535, 10.897, 19.74], [7.778, 6.396, 21.472], [2.596, 2.464, 19.589], [9.786, 2.2, 14.015], [9.53, 3.545, 23.48], [6.028, 6.355, 23.424], [2.104, 3.596, 16.21], [7.78, 2.399, 23.049], [0.678, 6.614, 19.383], [7.779, 9.117, 21.666], [2.528, 1.1, 23.419], [4.278, 2.395, 23.051], [9.547, 4.149, 17.934], [4.352, 10.55, 17.829], [0.729, 5.449, 17.724], [7.105, 3.517, 15.096], [5.466, 6.775, 15.485], [9.283, 9.418, 16.402], [3.902, 1.402, 15.118], [8.924, 0.705, 14.624], [7.266, 7.858, 17.538], [8.057, 2.798, 18.154], [7.038, 8.373, 13.117], [2.586, 8.269, 15.523], [6.169, 3.722, 15.918], [3.297, 9.414, 15.75], [7.214, 7.059, 12.533], [3.046, 0.726, 12.831], [4.297, 5.25, 17.837], [7.763, 5.272, 17.681], [0.706, 6.028, 15.063], [1.016, 2.949, 15.718], [7.331, 10.605, 17.72]]}, "run_times": ["melt and quench of 2 cells with the learned potential PET-MAD, 64 runs (162 atoms): 3,363 to 5,382 s each on 4 vCPUs (AMD EPYC).", "r²SCAN relaxation, 128 runs (162 atoms): 277 to 1,927 s each on 16 vCPUs (AMD EPYC, Intel Xeon).", "HSE06 single point, 4 runs (162 atoms): 402 to 919 s each on 16 vCPUs (AMD EPYC, Intel Xeon)."]}